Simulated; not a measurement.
{"formula": "TlBa2PrCu2O7", "space_group": "P4/mmm", "property": "magnetic ordering temperature, exchange couplings and magnons", "method": {"name": "r²SCAN linear response, with a classical Monte Carlo", "program": "Our DFT code and UppASD 6.0.2"}, "notes": ["The spins are turned slightly, with all the electrons free to relax, and the energy is mapped on E = −Σ J e·e over pairs of unit vectors, so a positive J favours parallel spins.", "The magnons are from linear spin-wave theory without anisotropy.", "The response leaves out the U with which the crystal was relaxed.", "The Curie–Weiss temperature is much rougher than an ordering temperature, and can have the wrong sign where couplings compete.", "A coupling's neighbours are the number of such pairs that an atom of its first site has, on average.", "With the same couplings, quantum spins S would have mean-field and Curie–Weiss temperatures (S + 1)/S times as large as these classical ones.", "The values leave out spin–orbit coupling.", "The remaining notes are on the crystal's structure and ground state.", "Pr is calculated as trivalent, with its 4f electrons held in the core, so their moment and levels are left out. Its PAW file is pslibrary's, regenerated with an added f projector that was set by agreement with VASP.", "Pr's filled 4f level can really lie above the anions' bands, and narrow the gap greatly.", "VASP's runs for spin–orbit coupling didn't start from the ground state's filling of the orbitals, and with a U they may have ended in others.", "In our tests on ten oxides and oxychlorides of divalent Cu, the gap in r²SCAN with a U missed measured ones by 0.4 eV on average, and was from 1.0 too narrow to 0.4 too wide.", "The ground state's values with spin–orbit coupling are our DFT code's without it, plus the changes that VASP finds in r²SCAN+U, since our DFT code can't add it with our PAW files that hold 4f electrons in the core.", "r²SCAN+U can choose the wrong magnetic order, or give one to a crystal that really has none.", "Where Cu is beyond divalent, the gap and the moments can be false: r²SCAN with a U gave both to LaCuO₃, whose films are paramagnetic metals (Wang et al., arXiv:2504.07369, 2025)."], "caution": "Some of these results are doubtful; see the notes after them.", "values": {"neel_temperature_without_4f_moments_K": 199, "mean_field_temperature_without_4f_moments_K": 360, "curie_weiss_temperature_without_4f_moments_K": -330, "model_keeps_the_order": true, "magnon_bandwidth_meV": 428, "fastest_magnon_speed_km_per_s": 130, "slowest_magnon_speed_km_per_s": 9.9, "mean_spins_with_what_they_induce_μB": {"Cu": 0.63}, "chief_couplings": [{"pair": "Cu–Cu", "distance_Å": 3.49, "neighbours": 1, "spins": "opposed", "J_meV": -1.7}, {"pair": "Cu–Cu", "distance_Å": 3.9, "neighbours": 4, "spins": "opposed", "J_meV": -19.3}, {"pair": "Cu–Cu", "distance_Å": 5.52, "neighbours": 4, "spins": "parallel", "J_meV": 5.6}, {"pair": "Cu–Cu", "distance_Å": 7.8, "neighbours": 4, "spins": "parallel", "J_meV": -6.0}, {"pair": "Cu–Cu", "distance_Å": 8.72, "neighbours": 8, "spins": "opposed", "J_meV": -1.3}, {"pair": "Cu–Cu", "distance_Å": 9.16, "neighbours": 1, "spins": "opposed", "J_meV": -0.08}, {"pair": "Cu–Cu", "distance_Å": 11.04, "neighbours": 4, "spins": "parallel", "J_meV": 2.3}]}, "structure": {"cell": {"a": 3.902, "c": 12.647}, "sites": [["Tl", "1a", 0, 0, 0], ["Ba", "2h", 0.5, 0.5, 0.2037], ["Pr", "1d", 0.5, 0.5, 0.5], ["Cu", "2g", 0, 0, 0.3621], ["O", "1c", 0.5, 0.5, 0], ["O", "2g", 0, 0, 0.1636], ["O", "4i", 0, 0.5, 0.3773]], "relaxed_in": "r²SCAN+U (U = 3 eV on Cu)", "starting_structure": "a calculated one from the Open Quantum Materials Database"}, "ground_state": {"method": "r²SCAN+U", "program": "our DFT code", "energy_above_hull_meV_per_atom": 0, "magnetic_order_without_4f_moments": "antiferromagnetic"}, "notes_on_the_results": {"notes": ["In this calculation it is an insulator, with a gap of 0.46 eV. That is judged on a k-mesh, between whose points so narrow a gap may close. The 4f spins of Pr are left out, since those electrons are held in the core. So these results are for the other spins alone. In the real crystal the 4f spins couple to those, which can change the order, its temperature and its magnons, most where the other spins' own couplings are weak.", "All of one atom's couplings add up to: Cu +93.0 meV. In such a sum each counts as positive where it favours this order. The model fades them out between 7 and 14 Å, and each sum is of the faded ones, though the chief couplings are given whole. In the model, parallel spins lie 89 meV per spin above this order, with the structure held.", "In the model this order is stable against every small turn, so no spiral, canting or other order lies lower.", "In one direction its order has next to no stiffness, since its layers or chains are hardly coupled or since couplings cancel, and a lone layer or chain of such spins never quite orders. So the Monte Carlo's figure is only an estimate: the temperature at which the order spreads across the finite sample that was simulated, or across one of its layers. Whether and where the real crystal orders would depend on its anisotropy and on quantum fluctuations, which are left out.", "The response is on a k-mesh of 72 points, with a smearing of 0.05 eV.", "On Cu, r²SCAN's magnons are probably too high, as Sr₂CuO₂Cl₂'s are by nearly half."]}, "run_times": {"this_property": ["Our DFT code, r²SCAN single point (26 atoms, 75 k-points, spin-polarised, light settings): 16 s on 16 vCPUs (AMD EPYC).", "Our DFT code, r²SCAN single point with exchange couplings (26 atoms, 72 k-points, spin-polarised): 72 s on 16 vCPUs (Intel Xeon).", "UppASD, classical Heisenberg Monte Carlo temperature scan with the model's ground state and spin waves (4 spins and 224 couplings per cell, supercells of some thousands of spins): 3.6 min on 2 vCPUs (AMD EPYC).", "Together these used 31 vCPU-minutes."]}}